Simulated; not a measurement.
{"formula": "VCrSi4", "space_group": "C2/m", "property": "Bader charges", "method": {"name": "r²SCAN, with Bader's analysis of the density", "program": "our DFT code", "known_error": "In our tests on over 100 crystals, our DFT code's and VASP's mean charges of an element differed by 0.01 e in the median, and by about 0.3 e at most, in perchlorates, where our DFT code's match a calculation with all the electrons."}, "notes": ["A Bader charge is not an oxidation state: in a salt it's usually smaller, and in an alloy it also counts how the atoms share the space.", "Our own script averages the atoms' charges, and gives any maximum of the density on a bond between two like atoms of a non-metal or metalloid to those atoms.", "Electrons between the atoms, as in an electride, count as an atom's unless the density has a maximum there.", "The remaining notes are on the crystal's structure and ground state.", "r²SCAN puts the magnetic metals Cr, Fe and Co too low in energy beside many of their compounds, so one that has been made can seem unstable, most of all where that element is among its competing phases."], "structure": {"cell": {"a": 8.217, "b": 3.063, "c": 6.214, "beta": 112.17}, "sites": [["V", "2a", 0, 0, 0], ["Cr", "2c", 0, 0, 0.5], ["Si", "4i", 0.3357, 0, 0.1721], ["Si", "4i", 0.3372, 0, 0.6645]], "relaxed_in": "r²SCAN", "starting_structure": "a calculated one from the Alexandria database"}, "values": {"mean_charges_e": {"V": 0.85, "Cr": 0.4, "Si": -0.31}, "mean_basin_volumes_Å3": {"V": 9.4, "Cr": 10.2, "Si": 13.2}}, "ground_state": {"method": "r²SCAN", "program": "our DFT code", "energy_above_hull_meV_per_atom": 44, "magnetic_order": "none"}, "notes_on_the_results": {"notes": ["The remaining notes are on the crystal's structure and ground state.", "Another structure of this formula, one from the Materials Project in space group P2, lies 21 meV per atom below the crystal."]}, "run_times": {"this_property": ["Our DFT code, r²SCAN single point with Bader charges (6 atoms, 1,440 k-points): 50 s on 4 vCPUs (Intel Xeon)."]}}